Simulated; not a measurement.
{"film": "amorphous InGaZnO₄ of low density (5.24 g/cm³)", "defect": "one added H", "method": "Plane-wave PAW DFT in VASP 6.6.1, with the potentials In_d, Ga_d_GW, Zn, O and H, at 450 eV, in a periodic amorphous cell of about 72 metal atoms, made self-consistent at the one k-point (¼, ¼, ¼). Each run begins with a rough one in PBEsol, which in a charged cell gives a BRMIX warning, as it starts from neutral atoms. Every run is a single point at a structure that r²SCAN relaxed in our DFT code, in a cell that a learned potential had quenched. A defect's structure is a minimum from a search about one site. It needn't be the lowest there, nor its charge the stable one. The cell has one defect for about 100 O, and a uniform background cancels any charge. Its O are matched to the perfect film's by the least movement, which also names any vacant site, and a distance from the defect is from the nearest of that site and its H. r²SCAN and LAK are meta-GGAs, and HSE06 is a screened hybrid. A quadrupole coupling, as NMR sees it, is C_Q = eQV_zz/h, where V_zz is the largest principal value in size of the electric field gradient at the nucleus, with the atoms at rest and no spin. η is that tensor's asymmetry, from 0 to 1, and near 1 the sign of C_Q means little. Q is 2.85783 for ²H, −25.58 for ¹⁷O, 772 for ¹¹⁵In, 107 for ⁷¹Ga and 122 for ⁶⁷Zn, in mb (Pyykkö, Mol. Phys. 116, 1328, 2018), the last good to 8%. The cores are frozen, so their polarisation is left out. The atoms described are any H, any hydroxyl's O, the nearest metal to any H on metal and, where electrons are trapped, the nearby metal or pair of metals whose spheres gain most s electrons in r²SCAN. Beside an H, those must also match the metals that hold the electrons in our DFT code. If that leaves no O or no metal, the most changed one is added, which is that within 4 Å whose 1s level the defect moves most, up or down. In, Ga and Zn count as bonded to O within 2.65, 2.35 and 2.5 Å, and to H within 2.45, 2.2 and 2.25, and H to O within 1.3.", "film's_making": "The film is modelled by 8 cubic, periodic and stoichiometric cells of 168 atoms, with no surface and no hydrogen of their own. A learned potential cooled each from a melt, at 10 K/ps from 1,900 to 700 K, in a swollen box that it then released, which left it less dense, with wider voids. r²SCAN relaxed the cells to zero pressure, though a cube keeps a shear stress of about 1 GPa, and aged them: it put a vacancy (neutral, and +2) or a proton at each O, or a hydride beside each metal atom, relaxed, undid that and relaxed again, and kept any form that was over 0.04 eV lower with no O–O or metal–metal bond. A wider search can still find lower ones. A sputtered or ALD film isn't made so, and its structure may differ.", "known_errors": "Against PySCF's r²SCAN with all electrons in 11 small molecules, the gradients at In, Ga and Zn were on average 10 to 12% too small with the usual potentials, and 2 to 4% with semicore ones, which free the next s and p shells. With either they were about 4% too small at O, and 3% too large at H. In four cells of amorphous InGaZnO₄, semicore potentials raised In's by 10%, Ga's by 9% and Zn's by 4%. No value here is corrected for that. In five defects' cells with the usual potentials, a cutoff of 600 eV or four k-points moved an element's in r²SCAN by under 1% on average. No larger cell was tried, and no second code has repeated a film.", "lab_check": "Against seven measured couplings of Zn, Ga and O in crystalline oxides and hydroxides, r²SCAN's median miss was 20%, which misses our bar of 15%, LAK's 20% and HSE06's 18%. r²SCAN's were 20 to 26% too small at three Ga, 43% at the one Zn, and up to 17% too large at three O. With semicore potentials, which we tried afterwards, its median miss was 18%. We found none at In or H, or in a film.", "series": "Quadrupole couplings: added H atoms in amorphous InGaZnO₄ of low density (5.24 g/cm³)", "cell": {"name": "cell 8, site 141", "atoms_with_no_defect": "In24 Ga24 Zn24 O96", "side_Å": 13.34, "film's_density_g/cm³": 5.24}, "charge": "−1", "hydrogen_is": "a hydroxyl", "atoms_within_4_Å_of_the_defect_or_described_below,_by_their_numbers_in_this_cell,_xyz_in_Å": "H 168: 0.00 0.00 0.00; O 164: -0.56 0.44 -0.66; O 94: 1.39 -0.74 1.38; Zn 56: -0.60 -0.34 -2.56; In 6: -2.66 0.02 -0.59; O 105: 0.08 1.63 2.23; O 120: 0.55 -2.79 -0.41; O 162: 1.47 -0.42 -2.45; O 114: -2.34 -1.61 0.76; Ga 33: 0.56 -0.10 2.91; Ga 39: 1.88 1.37 -2.00; In 18: 3.11 0.29 0.84; Zn 57: 2.00 -2.10 -1.52; O 91: -2.84 1.03 1.53; O 97: -2.10 -1.70 -2.04; In 1: -1.49 -3.07 -0.45; In 23: 1.12 -2.82 1.68; O 166: -2.23 1.12 -2.42; Ga 46: -2.63 -0.71 2.32; O 141: -1.10 -0.71 3.33; Ga 38: -1.65 2.14 2.41; Ga 43: -1.23 2.68 -2.39; O 96: 0.52 2.28 -3.01; Zn 68: 2.51 2.89 -0.17; O 100: 3.72 -0.81 -0.75", "about_this_form": ["Its H is bonded as at charge +1, and metals nearby trap the two further electrons. Except in Ga-rich films with no In, such forms nearly always lie over their site's form at +1 in HSE06, even with the Fermi level at the conduction edge.", "The film doesn't go back once this defect is undone, so its changes include a lasting rearrangement."], "nuclei": [{"nucleus": "²H of atom 168", "is": "a hydroxyl's H", "neighbours_(and_how_many_O_each_metal_has)": "nearest O at 0.971 and 2.09 Å; its O has Zn at 2.05 Å (5 O), In at 2.15 Å (6 O)", "C_Q_MHz": {"r²SCAN": 0.28, "LAK": 0.28, "HSE06": 0.281}, "η": {"r²SCAN": 0.04, "LAK": 0.04, "HSE06": 0.04}}, {"nucleus": "¹⁷O of atom 164", "is": "a hydroxyl's O", "neighbours_(and_how_many_O_each_metal_has)": "Zn at 2.05 Å (5 O), In at 2.15 Å (6 O); H at 0.971 Å", "from_the_defect_Å": 0.97, "in_the_perfect_film": "Ga at 1.82 Å (4 O), Zn at 1.86 Å (3 O), In at 2.11 Å (5 O)", "moved_from_there_Å": 2.77, "in_the_perfect_film_in_r²SCAN": {"C_Q_MHz": 4.42, "η": 0.51}, "C_Q_MHz": {"r²SCAN": -6.27, "LAK": -6.47, "HSE06": -6.35}, "η": {"r²SCAN": 0.36, "LAK": 0.3, "HSE06": 0.39}}, {"nucleus": "⁷¹Ga of atom 39", "is": "a metal with a share of the trapped electrons", "neighbours": "O at 1.87, 1.89 and 1.92 Å; nearest metal Zn at 2.46 Å", "from_the_defect_Å": 3.07, "in_the_perfect_film": "O at 1.82, 1.84, 1.86 and 1.87 Å; nearest metal Zn at 3.01 Å", "moved_from_there_Å": 0.23, "s_electrons_gained_in_r²SCAN": 0.06, "in_the_perfect_film_in_r²SCAN": {"C_Q_MHz": 7.2, "η": 0.23}, "C_Q_MHz": {"r²SCAN": 12.4, "LAK": 12.5, "HSE06": 12.5}, "η": {"r²SCAN": 0.87, "LAK": 0.96, "HSE06": 0.88}}, {"nucleus": "⁶⁷Zn of atom 68", "is": "a metal with a share of the trapped electrons", "neighbours": "O at 1.94 and 1.99 Å; nearest metal Ga at 2.46 Å", "from_the_defect_Å": 3.83, "in_the_perfect_film": "O at 1.86, 1.90 and 1.91 Å; nearest metal Zn at 2.77 Å", "moved_from_there_Å": 0.42, "s_electrons_gained_in_r²SCAN": 0.06, "in_the_perfect_film_in_r²SCAN": {"C_Q_MHz": 54.2, "η": 0.18}, "C_Q_MHz": {"r²SCAN": 41.4, "LAK": 42.4, "HSE06": 42.3}, "η": {"r²SCAN": 0.18, "LAK": 0.2, "HSE06": 0.23}}], "other_atoms_within_4_Å": {"columns": "the atom (and its neighbours), its distance from the defect in Å, C_Q in MHz in the perfect film in r²SCAN, the same here in r²SCAN, LAK and HSE06, and η here in r²SCAN", "rows": ["O 94 (In2Ga) 2.09 5.74 4.53 4.20 4.72 0.57", "Zn 56 (5 O, was 4 O) 2.65 16.6 26.5 27.1 26.6 0.64", "In 6 (6 O) 2.73 319 292 289 307 0.48", "O 105 (InGa2) 2.76 4.21 4.12 3.82 4.30 0.62", "O 120 (In2Zn) 2.88 5.28 5.60 5.16 5.85 0.60", "O 162 (InGaZn2) 2.89 -2.53 -3.00 -2.92 -3.04 0.46", "O 114 (In2Ga) 2.94 5.37 5.19 4.73 5.46 0.82", "Ga 33 (5 O, was 4 O) 2.96 18.3 15.9 16.1 16.4 0.97", "In 18 (4 O, was 5 O) 3.24 141 -169 -167 -182 0.29", "Zn 57 (4 O) 3.28 33.5 34.8 35.6 35.3 0.32", "O 91 (In2Ga2) 3.38 3.68 3.29 3.09 3.40 0.38", "O 97 (In2GaZn) 3.39 2.67 -2.08 -1.95 -2.15 0.66", "In 1 (4 O, was 5 O) 3.44 -261 266 264 281 0.87", "In 23 (5 O) 3.47 250 216 212 228 0.81", "O 166 (InGaZn2, was InGaZn) 3.48 4.69 3.21 3.00 3.31 0.44", "Ga 46 (4 O) 3.58 -18.6 -17.9 -17.9 -18.7 0.91", "O 141 (Ga2Zn) 3.58 4.89 4.55 4.19 4.77 0.73", "Ga 38 (4 O) 3.62 -7.5 -8.3 -8.4 -8.6 0.64", "Ga 43 (4 O) 3.79 12.7 17.0 16.9 17.6 0.81", "O 96 (InGa2) 3.81 5.29 5.71 5.31 5.95 0.20", "O 100 (In2Zn2) 3.88 -2.52 -3.37 -3.06 -3.59 0.55"]}, "run_times": ["r²SCAN ground state, with core levels and field gradients, in VASP, 2 runs (168 to 169 atoms): 573 to 934 s each on 16 vCPUs (AMD EPYC).", "LAK ground state, with core levels and field gradients, in VASP (169 atoms): 1,097 s on 16 vCPUs (AMD EPYC).", "HSE06 ground state, with core levels and field gradients, in VASP (169 atoms): 2,842 s on 16 vCPUs (Intel Xeon)."]}